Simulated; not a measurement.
{"formula": "C10H12O3", "space_group": "P2_1", "property": "refractive index and optical absorption", "method": {"name": "r²SCAN+rVV10 by independent particles, moved to HSE06's gap, without excitons, local fields, phonons or spin–orbit coupling", "program": "dft", "known_error": "In our tests on three crystals of molecules or rare-gas atoms the refractive index was 6 to 9% too high, partly because their relaxed cells are denser than the measured ones."}, "notes": ["Local fields, which are strong in a molecule or a molecular ion, would lower the index most along its bonds, and can halve the birefringence, though they hardly changed a carbonate's.", "The onsets rest on HSE06's gap, which is too narrow in such crystals, and leave out excitons, which lower a real edge and so take back much of that error, or reverse it. In our two tests, that gap lay 0.3 and 0.4 eV above the measured edge of absorption.", "Coordinates of k are in the reciprocal axes of the conventional cell.", "The remaining notes are on the crystal's structure and ground state.", "In a crystal of molecules, the gap in r²SCAN+rVV10 was typically 35 to 45% narrower than by G₀W₀ in our tests."], "values": {"refractive_index_at_long_wavelengths": 1.7, "electronic_permittivity": 2.88, "refractive_index_at_589_nm": 1.73, "refractive_index_at_589_nm_by_polarisation": {"nearly perpendicular to the bc plane": 1.64, "along b": 1.75, "at 8° from c": 1.79}, "birefringence_at_long_wavelengths": 0.129, "birefringence_at_589_nm": 0.144, "abbe_number": 34, "onset_of_direct_absorption_at_1_per_μm_eV": 5.33, "onset_above_band_gap_eV": 0.21, "onset_of_direct_absorption_at_10_per_μm_eV": 5.43, "direct_absorption_at_589_nm_per_μm": 0, "efficiency_of_an_ideal_solar_cell_0.5_μm_thick_by_direct_absorption_percent": 0.0}, "structure": {"cell": {"a": 7.939, "b": 5.218, "c": 10.746, "beta": 109.43}, "sites": [["C", "2a", 0.0134, 0, 0.2075], ["C", "2a", 0.1151, 0.1756, 0.1464], ["C", "2a", 0.1592, 0.6128, 0.7848], ["C", "2a", 0.1806, 0.5524, 0.5586], ["C", "2a", 0.2244, 0.4664, 0.6885], ["C", "2a", 0.2412, 0.4224, 0.4688], ["C", "2a", 0.2772, 0.0591, 0.1261], ["C", "2a", 0.3279, 0.2458, 0.7268], ["C", "2a", 0.3468, 0.2046, 0.5083], ["C", "2a", 0.3894, 0.1161, 0.6372], ["H", "2a", 0.0105, 0.3156, 0.8443], ["H", "2a", 0.103, 0.9576, 0.3076], ["H", "2a", 0.1002, 0.7242, 0.5285], ["H", "2a", 0.1332, 0.8117, 0.7503], ["H", "2a", 0.2081, 0.4936, 0.3686], ["H", "2a", 0.2301, 0.9156, 0.0471], ["H", "2a", 0.3238, 0.3675, 0.0333], ["H", "2a", 0.3645, 0.1783, 0.828], ["H", "2a", 0.354, 0.9531, 0.2147], ["H", "2a", 0.4039, 0.6613, 0.9093], ["H", "2a", 0.3986, 0.1049, 0.4402], ["H", "2a", 0.4717, 0.9471, 0.6696], ["O", "2a", 0.0741, 0.3979, 0.1176], ["O", "2a", 0.2866, 0.6115, 0.9147], ["O", "2a", 0.3917, 0.2418, 0.0994]], "relaxed_in": "r²SCAN+rVV10", "starting_structure": "a measured one from the Crystallography Open Database"}, "ground_state": {"method": "r²SCAN+rVV10", "program": "dft", "energy_above_hull_meV_per_atom": 178, "magnetic_order": "none"}, "notes_on_the_results": {"notes": ["Every transition is moved up by 1.11 eV, which makes the least direct gap 5.33 eV, as in HSE06. The band gap in HSE06 is 5.12 eV, and without phonons nothing is absorbed between the two.", "The transition across r²SCAN+rVV10's least direct gap, at the zone-boundary point k = (0, 0, 0.5), is weak: its Kane energy 2|p|²/m is 0.02 eV, as a mean over polarisations. The first transition at that point whose mean Kane energy is 1 eV or more lies 0.84 eV higher. But absorption is strong just above that gap, so the transition across the least direct gap doesn't describe the edge.", "The polarisations' onsets lie close together: their spread, from where one reaches 1 per μm to where all do, is 0.04 eV.", "Up to 12 eV, the mean ε₂, smoothed by 0.1 eV, has peaks of 4.7 at 6.2 eV and 1.7 at 8.5 eV.", "The remaining notes are on the crystal's structure and ground state.", "Its volume ends 8% smaller than in the measured structure from which it began. The calculation leaves out thermal and zero-point expansion."]}, "run_times": {"this_property": ["HSE06 single point with band energies (50 atoms, 12 k-points, bands at 7 k-points): 19 s on 16 vCPUs (AMD EPYC).", "r²SCAN+rVV10 single point with independent-particle optics (50 atoms, 50 k-points, 180 bands, k·p interpolation between the k-points): 47 s on 16 vCPUs (Intel Xeon).", "r²SCAN+rVV10 single point with independent-particle optics (50 atoms, 50 k-points, 1 k-point for the optics, 72 empty bands): 38 s on 16 vCPUs (Intel Xeon).", "Together these used 28 vCPU-minutes."]}}